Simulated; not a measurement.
{"formula": "CuAg2Ga8", "space_group": "Immm", "property": "relaxed structure and formation energy", "method": {"name": "r²SCAN", "program": "dft", "known_error": "On alloys and other crystals with few anions or none in our tests, it missed measured formation enthalpies by 0.05 eV per atom and volumes by 1.5% on average. Its competing phases and elements may have used any of our builds. Put on one zero, their energies agreed within 0.13 meV per atom in nine of ten, but about one magnetic run in fifty ended in another state."}, "notes": ["A learned potential took the relaxation's first steps, and DFT finished it. No distortion of lower symmetry was looked for, except any that an order of spins or orbitals brings, so the crystal may be unstable against one.", "The hull is built from a list of measured and predicted phases of these elements, in the same method. Most of those were relaxed by a learned potential and then loosely by DFT, which in a few left the potential's cell as it was.", "In our tests the cohesive energies of 22 transition metals missed by 0.4 eV per atom on average, and a compound carries its elements' errors in proportion.", "The states at the Fermi level are averaged over about 0.1 eV.", "A label such as Ga1 counts that element's sites, in the structure's order.", "The formation energy is relative to fcc Cu, fcc Ag and α-Ga.", "Our list of phases has no other structure of this formula, so none was compared."], "values": {"formation_energy_eV_per_atom": 0.069, "energy_above_hull_meV_per_atom": 99, "cohesive_energy_eV_per_atom": 2.87, "band_gap_eV": 0.0, "states_at_fermi_level_per_eV_per_atom": 0.3, "unenhanced_sommerfeld_coefficient_mJ_per_K2_per_mol_of_atoms": 0.7, "density_g_per_cm3": 7.1, "volume_Å3_per_atom": 17.79, "magnetic_order": "none", "dimensions_of_bonding": 3, "is_polar": false, "nearest_neighbours_Å": {"Cu–Ga": 2.48, "Ga–Ga": 2.63, "Ag–Ga": 2.71}, "neighbours": {"Cu": "8 Ga (4 at 2.48 and 4 at 2.53 Å) [cube]", "Ag": "8 Ga (2 at 2.71, 4 at 2.74 and 2 at 2.81 Å)", "Ga1": "2 Cu at 2.53 Å, 2 Ag at 2.71 Å and 6 Ga (4 at 2.91, 1 at 3.11 and 1 at 3.26 Å)", "Ga2": "6 Ga (2 at 2.77 and 4 at 2.80 Å) and 2 Ag at 2.81 Å", "Ga3": "1 Cu at 2.48 Å, 6 Ga at 2.63 to 2.91 Å and 2 Ag at 2.74 Å"}, "shortest_distances_of_other_pairs_Å": {"Cu–Cu": 3.99, "Ag–Ag": 3.99}, "lowest_mixture_of_other_formulas": [{"formula": "Ga", "share_of_atoms": 0.485}, {"formula": "CuGa2", "space_group": "Fm-3m", "share_of_atoms": 0.273, "formation_energy_eV_per_atom": -0.099, "structure_is_by_analogy": true}, {"formula": "Ag3Ga", "space_group": "R3", "share_of_atoms": 0.242, "formation_energy_eV_per_atom": -0.014, "structure_is_by_analogy": true}], "energy_above_that_mixture_meV_per_atom": 99}, "structure": {"cell": {"a": 3.988, "b": 6.377, "c": 15.392}, "sites": [["Cu", "2a", 0, 0, 0], ["Ag", "4i", 0, 0, 0.3594], ["Ga", "4h", 0, 0.2559, 0.5], ["Ga", "4j", 0.5, 0, 0.2309], ["Ga", "8l", 0, 0.2064, 0.1365]], "relaxed_in": "r²SCAN", "before_relaxation": {"source": "a calculated one from the Alexandria database", "space_group": "Immm", "cell": {"a": 4.076, "b": 6.507, "c": 15.497}, "sites": [["Cu", "2a", 0, 0, 0], ["Ag", "4i", 0, 0, 0.3555], ["Ga", "4h", 0, 0.2575, 0.5], ["Ga", "4j", 0.5, 0, 0.2272], ["Ga", "8l", 0, 0.2113, 0.1361]]}}, "notes_on_the_results": {"notes": ["The CuGa₂ in the mixture lies 21 meV per atom below a measured form, which is in space group P4/mmm (COD 1524302).", "No moments survive from a start with parallel spins."]}, "run_times": {"relaxation_and_ground_state": ["The learned potential PET-MAD, first guess at the structure, which DFT may not use (11 atoms): 12 s on 4 vCPUs (Intel Xeon).", "r²SCAN single point, 4 runs (11 atoms): from 13 s (200 k-points, light settings) to 22 s (480 k-points) on 4 vCPUs (AMD EPYC), summing to 71 s.", "r²SCAN relaxation (11 atoms, 200 k-points, 7 steps): 16 s on 16 vCPUs (AMD EPYC).", "r²SCAN single point with band energies (11 atoms, 240 k-points, bands at 210 k-points): 9 s on 16 vCPUs (AMD EPYC).", "Together these used 12 vCPU-minutes."]}}